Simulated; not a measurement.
{"formula": "In12Sn6Bi", "space_group": "R-3m", "property": "electric field gradients and quadrupole couplings", "method": {"name": "r²SCAN", "program": "dft", "known_error": "In our tests on 74 crystals, 83 quadrupole couplings of various elements lay typically 10% from the measured ones, and within 25% four times in five, though small ones can be far off."}, "notes": ["The gradients are for atoms at rest. Vzz is the tensor's principal value of largest size. A coupling is the size of eQVzz/h, for the isotope's tabulated quadrupole moment Q (Stone, IAEA, INDC(NDS)-0833, 2021, and for Bi arXiv:2503.19488). A site's number counts its element's sites in the structure's order. The gradients are calculated with harder PAW data than usual, which can change the gradients at elements other than Bi by about a tenth.", "Spin–orbit coupling is left out, which can move the gradients at and beside In, Sn and Bi. In our tests it moved some heavy elements' by next to nothing, and Bi's in Bi₂Se₃ by over half.", "The remaining notes are on the crystal's structure and ground state.", "r²SCAN puts grey tin, the reference for Sn, about 0.1 eV per atom too far below white tin, the metal (against the real difference in Mehl et al., arXiv:2010.07168). So a metal's formation energy can be about 0.1 eV too high for each Sn atom, as our fit to measured intermetallics also finds, with a wide scatter. That changes its energy above the hull only where elemental Sn is a competing phase."], "caution": "Some of these results are doubtful; see the notes after them.", "values": {"sites": {"In1": {"Vzz_1e21_V_per_m2": -3.55, "asymmetry": 0.85, "isotope": "115In", "quadrupole_coupling_size_MHz": 66.3, "highest_NQR_line_MHz": 10.4}, "In2": {"Vzz_1e21_V_per_m2": 3.3, "asymmetry": 0.32, "isotope": "115In", "quadrupole_coupling_size_MHz": 61.6, "highest_NQR_line_MHz": 10.2}, "Sn": {"Vzz_1e21_V_per_m2": -4.08, "asymmetry": 0.88}, "Bi": {"Vzz_1e21_V_per_m2": 30.1, "asymmetry": 0.0, "Vzz_axis": "along c", "isotope": "209Bi", "quadrupole_coupling_size_MHz": 307, "highest_NQR_line_MHz": 51.2}}}, "structure": {"cell": {"a": 14.432, "c": 9.176}, "sites": [["In", "18f", 0.3806, 0, 0], ["In", "18h", 0.0853, 0.9147, 0.7512], ["Sn", "18h", 0.1303, 0.8697, 0.0727], ["Bi", "3b", 0, 0, 0.5]], "relaxed_in": "r²SCAN", "starting_structure": "a calculated one from the Alexandria database"}, "ground_state": {"method": "r²SCAN", "program": "dft", "energy_above_hull_meV_per_atom": 83, "magnetic_order": "none"}, "notes_on_the_results": {"notes": ["By Löwdin's projections, Bi's p orbital along the axis of Vzz holds 0.98 electrons, and the two across it 1.13 each on average. These counts move charge from anions to cations, so they compare only between sites with like neighbours, and to about 0.03 electron. In our tests an imbalance of under 0.2 electron followed the gradient poorly.", "At In1, In2 and Sn, a coarser mesh of k-points may change the gradient by up to a quarter, or by 0.04 × 10²¹ V/m² where it is small.", "Where the asymmetry is near 1, Vzz's sign and axis say little."]}, "run_times": {"this_property": ["r²SCAN single point with electric field gradients, 2 runs (19 atoms, 800 eV cutoff): 63 s (6×6×6 k-mesh) and 2.0 min (7×7×7 k-mesh) on 16 vCPUs (Intel Xeon).", "r²SCAN single point (19 atoms, 6×6×6 k-mesh): 26 s on 16 vCPUs (Intel Xeon).", "Together these used 55 vCPU-minutes."]}}